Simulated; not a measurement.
{"formula": "CrTi3Sb2(PO4)6", "space_group": "P1", "property": "Mössbauer parameters", "of": {"nucleus": "121Sb"}, "method": {"name": "r²SCAN", "program": "dft", "known_error": "In our tests its isomer shifts missed 16 measured ones by 0.5 mm/s on average, and its quadrupole couplings missed 83 measured ones of various elements, three of them Sb's, by 10% in the median."}, "notes": ["The parameters are for atoms at rest. Velocities are for the γ ray of 37.13 keV. They are calculated without the U, on the structure and in the magnetic order that r²SCAN+U gave. The coupling is eQVzz, for the ground level's tabulated quadrupole moment Q of −543 mb (Stone, IAEA, INDC(NDS)-0833, 2021). A site's number counts its element's sites in the structure's order.", "The hyperfine field rests on the calculated magnetic order, leaves out its orbital and dipolar parts, and isn't given as a value. At Sb in Pd₂MnSb it was 15% too large (Phys. Rev. C 13, OSTI 7362589).", "The isomer shift is against InSb, from the density at the nucleus by a straight line that is fitted to the measured shifts of 16 sites. In our tests that line put InSb itself at +0.47 mm/s, and not at zero. How well it ranks similar crystals hasn't been tested.", "Spin–orbit coupling is left out, which can move the gradients at and beside Sb. In our tests it moved some heavy elements' by next to nothing, and Bi's in Bi₂Se₃ by over half.", "The gradients are those of the magnetic state, whose order, uneven filling of the orbitals or slight distortion can give a site a gradient or an asymmetry that the structure's symmetry forbids.", "A range runs over a site's atoms, which the magnetic state makes differ.", "The remaining notes are on the crystal's structure and ground state.", "In our tests on oxides, the gap in r²SCAN with a U missed measured ones by 0.5 eV on average, and was about as often too wide as too narrow.", "r²SCAN+U can choose the wrong magnetic order, or give one to a crystal that really has none.", "With a U, an order of the d orbitals can distort a crystal far more than it really does."], "caution": "The crystal's structure or ground state is in some doubt; see the notes after the results.", "structure": {"cell": {"a": 8.379, "b": 8.383, "c": 9.039, "alpha": 63.2, "beta": 62.79, "gamma": 60.21}, "sites": [["Cr", "1a", 0, 0, 0], ["Ti", "1a", 0.1912, 0.2062, 0.4179], ["Ti", "1a", 0.4975, 0.5049, 0.5132], ["Ti", "1a", 0.7019, 0.7073, 0.8959], ["Sb", "1a", 0.3286, 0.3284, 0.9493], ["Sb", "1a", 0.8668, 0.8754, 0.3952], ["P", "1a", 0.0997, 0.8159, 0.709], ["P", "1a", 0.3074, 0.5975, 0.2182], ["P", "1a", 0.3862, 0.1041, 0.7103], ["P", "1a", 0.5944, 0.8824, 0.2165], ["P", "1a", 0.8136, 0.3856, 0.7096], ["P", "1a", 0.8678, 0.3132, 0.2243], ["O", "1a", 0.0044, 0.3743, 0.5588], ["O", "1a", 0.0205, 0.3061, 0.278], ["O", "1a", 0.0668, 0.8262, 0.8856], ["O", "1a", 0.086, 0.0118, 0.5693], ["O", "1a", 0.0993, 0.7604, 0.2056], ["O", "1a", 0.2231, 0.0631, 0.8715], ["O", "1a", 0.2966, 0.4082, 0.2471], ["O", "1a", 0.3077, 0.6721, 0.6517], ["O", "1a", 0.3213, 0.602, 0.3796], ["O", "1a", 0.3695, 0.1178, 0.5428], ["O", "1a", 0.3734, 0.3071, 0.6936], ["O", "1a", 0.3961, 0.0331, 0.2701], ["O", "1a", 0.4526, 0.6522, 0.0518], ["O", "1a", 0.583, 0.959, 0.7254], ["O", "1a", 0.621, 0.6897, 0.3591], ["O", "1a", 0.6423, 0.8651, 0.0416], ["O", "1a", 0.6695, 0.3851, 0.6484], ["O", "1a", 0.6778, 0.3261, 0.372], ["O", "1a", 0.7365, 0.5764, 0.7434], ["O", "1a", 0.7513, 0.9477, 0.203], ["O", "1a", 0.8387, 0.2174, 0.8722], ["O", "1a", 0.8508, 0.4588, 0.0531], ["O", "1a", 0.9405, 0.1048, 0.2046], ["O", "1a", 0.9556, 0.7504, 0.7184]], "relaxed_in": "r²SCAN+U (U = 1 eV on Cr and 1.4 eV on Ti)", "starting_structure": "a calculated one from the Alexandria database"}, "values": {"sites": {"Sb1": {"isomer_shift_mm_per_s": {"from": -6.58, "to": -6.53}, "quadrupole_coupling_mm_per_s": -31.66, "Vzz_1e21_V_per_m2": 72.2, "asymmetry": {"from": 0.06, "to": 0.08}, "Vzz_axis": "towards a neighbouring O", "contact_hyperfine_field_T": null}, "Sb2": {"isomer_shift_mm_per_s": -7.37, "quadrupole_coupling_mm_per_s": 13.58, "Vzz_1e21_V_per_m2": -31.0, "asymmetry": 0.09, "Vzz_axis": "at 43° to its shortest bond (to O)", "contact_hyperfine_field_T": null}}, "mean_isomer_shift_mm_per_s": -6.97}, "ground_state": {"method": "r²SCAN+U", "program": "dft", "energy_above_hull_meV_per_atom": 89, "magnetic_order": "ferrimagnetic", "kind_of_order_is_decided_in_this_method": false}, "notes_on_the_results": {"notes": ["At Sb1 the calculation gives a contact hyperfine field of −53.7 T, counted as positive along the crystal's net spin moment.", "At Sb2 the calculation gives a contact hyperfine field of −1.2 to +0.9 T, counted as positive along the crystal's net spin moment.", "By Löwdin's projections, Sb1's valence shell holds 1.95 s and 2.41 p electrons, of which the p orbital along the axis of Vzz holds 0.39 electrons, and the two across it 1.01 each on average; Sb2's valence shell holds 1.83 s and 1.56 p electrons, of which the p orbital along the axis of Vzz holds 0.68 electrons, and the two across it 0.44 each on average. These counts move charge from anions to cations, so they compare only between sites with like neighbours, and to about 0.03 electron. In our tests such counts followed large changes of a gradient, but not always those of about 10%. In a few test crystals an s electron was worth about −19 mm/s of shift, and a p electron +1.", "The remaining notes are on the crystal's structure and ground state.", "The crystal's relaxation began in space group R3 with 36 atoms in the primitive cell, and didn't keep that symmetry.", "Started from a learned potential's guess instead, DFT relaxes the crystal into another form, with space group P1 and 13.38 Å³ per atom, which is 17 meV per atom lower, and which the energy above the hull doesn't count.", "The electrons with a U may settle in several states, and this is the lowest that a search found in this cell."]}, "run_times": {"this_property": ["r²SCAN single point, 3 runs (72 atoms, spin-polarised): from 3.9 min (12 k-points) to 20 min (60 k-points) on 16 vCPUs (AMD EPYC), summing to 41 min.", "r²SCAN single point with electric field gradients (72 atoms, 60 k-points, spin-polarised): 16 min on 16 vCPUs (AMD EPYC).", "Together these used 15 vCPU-hours."]}}